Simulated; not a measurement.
{"formula": "Ba5Ca2Nb3O15", "space_group": "I4/m", "property": "Bader charges", "method": {"name": "r²SCAN, with Bader's analysis of the density", "program": "our DFT code", "known_error": "In our tests on over 100 crystals, our DFT code's and VASP's mean charges of an element differed by 0.01 e in the median, and by about 0.3 e at most, in perchlorates, where our DFT code's match a calculation with all the electrons."}, "notes": ["Sites are numbered by element in the order of the structure's list, and are given only where an element's atoms differ by 0.05 e or more.", "A Bader charge is not an oxidation state: in a salt it's usually smaller, and in an alloy it also counts how the atoms share the space.", "Our own script averages the atoms' charges, and gives any maximum of the density on a bond between two like atoms of a non-metal or metalloid to those atoms.", "Electrons between the atoms, as in an electride, count as an atom's unless the density has a maximum there.", "The remaining notes are on the crystal's structure and ground state.", "Without a U, r²SCAN can turn an insulating oxide or halide with moments into a metal.", "r²SCAN can give a metal moments that are too large, or that the real one lacks, and can choose the wrong order."], "caution": "The crystal's structure or ground state is in some doubt; see the notes after the results.", "values": {"mean_charges_e": {"Ba": 1.6, "Ca": 1.57, "Nb": 2.82, "O": -1.31}, "charges_of_unlike_sites_e": {"O1": -1.34, "O2": -1.32, "O3": -1.32, "O4": -1.31, "O5": -1.28, "O6": -1.3, "O7": -1.3}, "mean_basin_volumes_Å3": {"Ba": 23.1, "Ca": 10.9, "Nb": 8.9, "O": 14.2}}, "structure": {"cell": {"a": 13.368, "c": 8.423}, "sites": [["Ba", "4d", 0, 0.5, 0.25], ["Ba", "16i", 0.1003, 0.1971, 0.2447], ["Ca", "8h", 0.2021, 0.3997, 0], ["Nb", "2a", 0, 0, 0], ["Nb", "2b", 0, 0, 0.5], ["Nb", "8h", 0.0982, 0.6943, 0], ["O", "4e", 0, 0, 0.2469], ["O", "8h", 0.0471, 0.3264, 0], ["O", "8h", 0.0565, 0.8627, 0], ["O", "8h", 0.1264, 0.5554, 0], ["O", "8h", 0.2393, 0.7385, 0], ["O", "8h", 0.3565, 0.4734, 0], ["O", "16i", 0.0963, 0.7093, 0.2313]], "relaxed_in": "r²SCAN", "starting_structure": "a calculated one from the Materials Project"}, "ground_state": {"method": "r²SCAN", "program": "our DFT code", "energy_above_hull_meV_per_atom": 39, "magnetic_order": "ferromagnetic", "kind_of_order_is_decided_in_this_method": false}, "notes_on_the_results": {"notes": ["The remaining notes are on the crystal's structure and ground state.", "The magnetic order is undecided, since the lowest states are too close to rank with confidence.", "The ground state's Fermi level lies about 0.1 eV below a gap of about 3.4 eV, with 2 holes between them for every 50 atoms. A functional without exact exchange, or a high symmetry, can spread out a carrier that the real crystal traps."]}, "run_times": {"this_property": ["Our DFT code, r²SCAN single point with Bader charges (50 atoms, 160 k-points, spin-polarised): 1.8 min on 16 vCPUs (AMD EPYC)."]}}